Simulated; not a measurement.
{"what": "The least recoil energy that knocks GeCl₂ off a surface, as in sputtering and in the ion step of plasma atomic layer etching", "surface": "bare Ge(100), with buckled dimers (p(2×2)), then modified (added Cl: 16 in the cell, or 12.5 per nm²)", "kick": "It's given to the group GeCl₂, led by its Ge, along the outward normal. All its atoms get the same velocity, whereas a real collision usually hits one. Of a recoil of the Ge alone, only 51% would be the motion of the group as a whole, so its threshold could be quite different.", "series": "Other records change the material, its ending, the modifier, its coverage, the kicked atoms or the angle.", "method": "Born–Oppenheimer molecular dynamics in plane-wave PAW DFT, with r²SCAN in VASP, a cutoff of 400 eV and no dipole correction. It has a shifted 2×2 mesh, Gaussian smearing of 0.08 eV, whose free energy it follows, and the PAW files Cl, Ge and H.", "search": "The kicked atoms are given one common velocity, and the rest start still, at 0 K. Velocity Verlet moves them on VASP's forces, with no thermostat and a time step that keeps each move under about 0.1 Å. As bonds stretch, the electrons are solved again from spin-polarised starts, and a lower state is taken. A trial near the threshold then goes back to about where that state became the lower. The energy that it still gains is added to the outward motion of the kicked atoms and their ligands. A trial ends once the leading atom has turned back, or has come clear, with whatever it carries, by 2.5 Å more than the covalent radii's sum and at least 4 Å, or by 0.8 Å less once it's over the whole slab and pulled by under 0.2 eV/Å. One that does neither in 1.6 ps or 700 steps, or that nears the slab's next image, counts as not leaving. One that is clear counts as leaving if it has energy to spare. That is its kinetic energy along the normal, less the binding that remains and the numerical drift of the total energy, of which a hot molecule, or one with atoms that weren't kicked, is charged only its rise's share. The binding comes from the slab and the fragment calculated apart, each neutral and as it stands. Kicks are tried until one that takes it off and one that doesn't lie within 6%. That assumes that a stronger kick never does less, which can fail where the atom runs into others or can take them with it. Where that seemed likely, a weaker kick was tried too.", "limits": "This is one site and one direction, and counts only the first flight. What leaves is taken to be neutral, and the electrons stay in their lowest state that was found. Their total spin is free to change, which a real flight may be too quick for, and would then cost more. There are no vibrations, which would spread the threshold, and no spin–orbit coupling, which would lower it for a heavy open-shell atom. It isn't the ion energy at which sputtering begins, since an ion passes on only part of its energy, and that has to be turned outwards.", "check_against_measurements": "Three thresholds in r²SCAN were checked against electron-beam damage. A threshold's largest part is the energy to free an atom, which was checked by 24 elements' cohesive energies, without zero-point or spin–orbit terms. In r²SCAN those are a mean of 0.36 eV (6%) off, and the differences between elements 0.51 eV (25%), of which 94% have the right sign. The three thresholds meet the marks that were set beforehand, but those differences miss theirs, of 20%, so a comparison between elemental solids is rough. Ge's own cohesive energy is 3.89 eV, 0.8% over its sublimation enthalpy at 298 K (CODATA, 1989). Its bonds to other elements weren't checked.", "slab": "Cl₁₆Ge₅₆H₁₆, over 128 Å². The slab was cut from the bulk crystal, with 7 atomic layers and an H-capped back. The lowest 2 layers and their H are held. Of the surface before its modification: The p(2×2) buckling stands in for the real face's closely related c(4×2). The modified layer is the lowest, in r²SCAN+rVV10 in our DFT code, of those that learned potentials proposed after 16,929 trial structures. A plasma leaves a layer that is less ordered, and often thicker. Its lattice is r²SCAN+rVV10's, from our DFT code. Its free atoms were relaxed in r²SCAN in VASP, to a largest force of 0.03 eV/Å.", "threshold_in_r²SCAN": {"eV": 3.22, "between_eV": [3.14, 3.313], "found": "where the spare energy vanishes, by interpolation", "the_Ge_leaves_just_above_it_as": "GeCl₂", "ratio_to_the_frozen_removal_energy": 1.41}, "the_kicked_atoms": {"about": "In r²SCAN, before the kick. Bonds are judged by distance, up to 1.25 times the covalent radii's sum, but none is counted between a compound's cations, and only one for an H on a non-metal. Bader's charges scatter by about 0.1 e between like atoms, and divide a bond between the host's own atoms unreliably.", "kicked_mass_Da": 143.5, "depth_of_the_Ge_under_the_highest_atom_Å": 1.46, "bonds_to_the_rest_Å": {"Ge–Ge": [2.51, 2.51]}, "bonds_within_the_group_Å": {"Ge–Cl": [2.14, 2.15]}, "Bader_charges_e": {"the_kicked_Ge": 0.97, "the_whole_group": 0.03, "mean_of_the_atoms_that_hold_it": {"Ge": 0.71}}, "the_slab's_gap_on_these_k_points_eV": 1.5}, "frozen_removal_energy": {"about": "The energy to take the kicked atoms far away with every atom frozen, theirs and the slab's, as single points on the r²SCAN structure. The slab and the free atoms are each neutral, and each the lowest that a few starting spins led to. The other methods start from r²SCAN's electronic states, and only rVV10 has long-range dispersion. Nothing relaxes, so it's more than a desorption energy.", "eV": {"r²SCAN": 2.28, "r²SCAN+rVV10": 2.62, "PBEsol": 2.15, "RPBE": 1.3, "HSE06": 2.19}, "the_methods": "agree that it costs energy", "spread_eV": 1.32, "spread_%_of_r²SCAN's": 57.8, "moments_in_r²SCAN_μB": {"free GeCl₂": 0, "the slab that is left": 0.0}}, "trials_in_r²SCAN": [{"kick_eV": 3.14, "outcome": "GeCl₂ comes clear, but would fall back", "after_fs": 1066, "steps_calculated": 241, "highest_rise_of_the_group's_centre_Å": 3.89, "kinetic_energy_along_the_normal_eV": 0.01, "binding_that_remains_eV": 0.09, "spare_eV": -0.06, "gained_by_changes_of_spin_state_eV": 0.02, "drift_of_the_total_energy_%_of_the_kick": -3.2}, {"kick_eV": 3.313, "outcome": "GeCl₂ leaves", "after_fs": 654, "steps_calculated": 149, "highest_rise_of_the_group's_centre_Å": 4.71, "kinetic_energy_along_the_normal_eV": 0.13, "binding_that_remains_eV": 0.1, "spare_eV": 0.07, "gained_by_changes_of_spin_state_eV": 0.01, "drift_of_the_total_energy_%_of_the_kick": -1.4}, {"kick_eV": 3.495, "outcome": "GeCl₂ leaves", "after_fs": 466, "steps_calculated": 107, "highest_rise_of_the_group's_centre_Å": 4.55, "kinetic_energy_along_the_normal_eV": 0.36, "binding_that_remains_eV": 0.1, "spare_eV": 0.28, "gained_by_changes_of_spin_state_eV": 0.02, "drift_of_the_total_energy_%_of_the_kick": -0.6}], "the_slowest_flight_that_left": {"about": "In r²SCAN, after the kick of 3.313 eV. The rise, the kinetic energy and the pull are along the normal, for the centre of mass of the kicked atoms with any ligands that hung on them, less any that have broken away. Their moment is that within the PAW spheres, which hold only part of it.", "columns": ["fs", "rise_Å", "kinetic_energy_eV", "the_cell's_potential_energy_eV", "pull_back_eV_per_Å", "moment_μB"], "rows": [[24.79, 0.5, 2.71, 0.57, 1.87, 0.0], [56.02, 1.04, 1.66, 1.41, 1.93, 0.0], [96.21, 1.54, 0.8, 2.09, 1.32, 0.0], [149.79, 2.02, 0.49, 2.31, 0.31, 0.16], [216.77, 2.52, 0.35, 2.62, 0.24, 0.1], [297.15, 3.02, 0.25, 2.67, 0.13, 0.08], [386.46, 3.51, 0.19, 2.65, 0.11, 0.03], [493.64, 4.01, 0.15, 2.39, 0.06, 0.0], [605.27, 4.5, 0.14, 2.48, 0.04, 0.0]], "hardest_pull_eV_per_Å": 2.03, "at_a_rise_of_Å": 0.82, "as_GeCl₂_comes_clear": {"angle_from_the_normal_deg": 47, "kinetic_energy_of_its_sideways_motion_eV": 0.15, "kinetic_energy_of_its_rotation_and_vibration_eV": 0.06, "kinetic_energy_of_the_slab_eV": 0.42, "largest_move_of_an_atom_of_the_slab_Å": 0.67}}, "tests_of_the_method": {"The frozen removal energy in r²SCAN on a Γ-centred 3×3 mesh": {"eV": 2.28, "difference_eV": 0.0, "difference_%": 0.0}}, "structure": {"about": "In Å, with atoms counted from 0.", "cell": [[11.313, 0.0, 0.0], [0.0, 11.313, 0.0], [0.0, 0.0, 27.2]], "symbols": ["Ge", "Ge", "Ge", "Ge", "Ge", "Ge", "Ge", "Ge", "Ge", "Ge", "Ge", "Ge", "Ge", "Ge", "Ge", "Ge", "H", "H", "H", "H", "H", "H", "H", "H", "H", "H", "H", "H", "H", "H", "H", "H", "Ge", "Ge", "Ge", "Ge", "Ge", "Ge", "Ge", "Ge", "Ge", "Ge", "Ge", "Ge", "Ge", "Ge", "Ge", "Ge", "Ge", "Ge", "Cl", "Cl", "Cl", "Cl", "Cl", "Cl", "Ge", "Ge", "Ge", "Ge", "Ge", "Ge", "Ge", "Ge", "Ge", "Ge", "Ge", "Ge", "Ge", "Ge", "Ge", "Ge", "Ge", "Ge", "Ge", "Cl", "Cl", "Cl", "Cl", "Cl", "Ge", "Ge", "Cl", "Cl", "Ge", "Cl", "Cl", "Cl"], "positions": [[8.485, 5.657, 2.938], [0.0, 8.485, 2.938], [8.485, 0.0, 2.938], [0.0, 2.828, 2.938], [2.828, 5.657, 2.938], [5.657, 8.485, 2.938], [2.828, 0.0, 2.938], [5.657, 2.828, 2.938], [9.899, 4.243, 4.352], [1.414, 7.071, 4.352], [9.899, 9.899, 4.352], [1.414, 1.414, 4.352], [4.243, 4.243, 4.352], [7.071, 7.071, 4.352], [4.243, 9.899, 4.352], [7.071, 1.414, 4.352], [7.63, 4.815, 2.007], [9.34, 6.498, 2.007], [0.842, 9.34, 2.007], [10.472, 7.63, 2.007], [7.648, 10.459, 2.0], [9.322, 0.855, 2.0], [10.459, 1.992, 2.0], [0.855, 3.665, 2.0], [1.992, 4.802, 2.0], [3.665, 6.511, 2.0], [4.802, 7.648, 2.0], [6.511, 9.322, 2.0], [1.974, 10.472, 2.007], [3.683, 0.842, 2.007], [4.815, 1.974, 2.007], [6.498, 3.683, 2.007], [0.007, 5.644, 5.814], [2.868, 8.448, 5.697], [11.309, 0.014, 5.769], [2.798, 2.85, 5.78], [1.409, 4.223, 7.307], [4.221, 7.1, 7.208], [1.473, 9.854, 7.046], [4.215, 1.438, 7.177], [2.806, 5.721, 8.697], [5.552, 8.526, 8.759], [2.768, -0.015, 8.521], [5.696, 2.871, 8.487], [4.787, 4.725, 9.778], [6.558, 6.532, 9.819], [4.087, 10.023, 10.144], [7.003, 1.526, 10.039], [11.251, 6.757, 13.753], [8.366, 2.897, 11.565], [9.358, 7.462, 14.486], [4.697, 3.743, 11.745], [9.844, 1.394, 12.196], [11.887, 5.255, 15.153], [7.491, 6.533, 11.793], [6.343, 4.755, 14.593], [-5.65, -0.012, 5.814], [-2.789, 2.792, 5.697], [5.652, -5.643, 5.769], [-2.859, -2.807, 5.78], [-4.248, -1.434, 7.307], [-1.436, 1.444, 7.208], [-4.184, 4.197, 7.046], [-1.441, -4.219, 7.177], [-2.851, 0.064, 8.697], [-0.105, 2.869, 8.759], [-2.888, -5.672, 8.521], [0.04, -2.786, 8.487], [-0.87, -0.932, 9.777], [0.901, 0.876, 9.819], [-1.57, 4.367, 10.144], [1.346, -4.13, 10.039], [1.601, -2.679, 13.821], [-0.006, -5.59, 11.472], [2.709, -2.76, 11.565], [-0.96, -1.913, 11.745], [4.188, -4.263, 12.196], [1.467, -7.154, 11.89], [1.834, 0.877, 11.793], [0.686, -0.901, 14.593], [7.259, 2.978, 13.821], [5.651, 0.067, 11.472], [8.761, 2.494, 15.284], [7.124, -1.498, 11.887], [5.595, 1.1, 13.753], [3.703, 1.804, 14.486], [3.102, -3.164, 15.284], [6.234, -0.402, 15.152]], "held_atoms": [0, 1, 2, 3, 4, 5, 6, 7, 8, 9, 10, 11, 12, 13, 14, 15, 16, 17, 18, 19, 20, 21, 22, 23, 24, 25, 26, 27, 28, 29, 30, 31], "kicked_atoms": [72, 79, 86], "direction_of_the_kick": [0, 0, 1], "moves_of_over_0.2_Å_by_the_end_of_the_trial_at_3.313_eV": {"Ge 48": [0.03, 0.45, -0.21], "Cl 50": [-0.04, 0.53, -0.31], "Cl 53": [-0.58, 0.29, -0.17], "Cl 55": [0.31, 0.0, 0.05], "Ge 71": [-0.08, -0.09, -0.19], "Ge 72": [-0.77, -1.59, 4.71], "Ge 73": [-0.12, 0.05, -0.16], "Ge 74": [-0.04, -0.18, -0.26], "Cl 79": [-1.51, -2.64, 5.23], "Cl 82": [-0.05, -0.36, 0.02], "Cl 85": [-0.11, 0.29, -0.12], "Cl 86": [-1.48, -2.94, 4.2], "Cl 87": [-0.42, 0.0, 0.1]}}, "run_times": ["r²SCAN relaxation in VASP (88 atoms): 1,956 s on 32 vCPUs (AMD EPYC).", "single point in VASP (r²SCAN), 7 runs (85 to 88 atoms): 88 to 1,539 s each on 32 vCPUs (AMD EPYC, Intel Xeon).", "single points of a free atom or molecule in VASP, in several spin states (r²SCAN), 4 runs (3 atoms): 47 to 73 s each on 16 vCPUs (AMD EPYC, Intel Xeon).", "a leg of a r²SCAN trajectory in VASP, 12 runs (88 atoms): 1,175 to 4,847 s each on 32 vCPUs (AMD EPYC, Intel Xeon).", "single points in VASP (r²SCAN, r²SCAN+rVV10, PBEsol, RPBE), 2 runs (85 to 88 atoms): 190 to 1,019 s each on 32 vCPUs (AMD EPYC, Intel Xeon).", "single points of a free atom or molecule in VASP, in several spin states (r²SCAN, r²SCAN+rVV10, PBEsol, RPBE) (3 atoms): 75 s on 16 vCPUs (AMD EPYC).", "r²SCAN single point in VASP, with Bader's charges by critic2 (88 atoms): 218 s on 32 vCPUs (AMD EPYC).", "single points in VASP (r²SCAN, HSE06), 2 runs (85 to 88 atoms): 1,399 to 3,727 s each on 32 vCPUs (AMD EPYC, Intel Xeon).", "single points of a free atom or molecule in VASP, in several spin states (r²SCAN, HSE06) (3 atoms): 84 s on 16 vCPUs (AMD EPYC)."]}